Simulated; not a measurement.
{"formula": "Mn3Pt", "space_group": "I4/mmm", "property": "relaxed structure and formation energy", "method": {"name": "r²SCAN", "program": "dft", "known_error": "On magnetic metals in our tests, it missed measured formation enthalpies by 0.08 eV per atom and volumes by 2% on average. Its competing phases and elements may have used one too. Put on one zero, their energies agreed within 0.13 meV per atom in nine of ten, but about one magnetic run in fifty ended in another state."}, "notes": ["A learned potential took the relaxation's first steps, and DFT finished it. No distortion of lower symmetry was looked for, except any that an order of spins or orbitals brings, so the crystal may be unstable against one.", "The values with spin–orbit coupling rest on a further run, with no atom moved and the spins started along c. All the others leave it out.", "The hull is built from a list of measured and predicted phases of these elements, in the same method. Most of those were relaxed by a learned potential and then loosely by DFT, which in a few left the potential's cell as it was.", "In our tests the cohesive energies of 22 transition metals missed by 0.4 eV per atom on average, and a compound carries its elements' errors in proportion.", "The states at the Fermi level are averaged over about 0.1 eV.", "A label such as Mn1 counts that element's sites, in the structure's order.", "The formation energy is relative to antiferromagnetic δ-Mn (lower in r²SCAN than its usual form) and fcc Pt.", "r²SCAN can give a metal moments that are too large, or that the real one lacks, and can choose the wrong order.", "r²SCAN's large moments on Mn made several metals' volumes over 5% too large in our tests."], "caution": "Some of these results are doubtful; see the notes after them.", "values": {"formation_energy_eV_per_atom": -0.48, "energy_above_hull_meV_per_atom": 0, "cohesive_energy_eV_per_atom": 4.32, "band_gap_eV": 0.0, "states_at_fermi_level_per_eV_per_atom": 0.39, "unenhanced_sommerfeld_coefficient_mJ_per_K2_per_mol_of_atoms": 0.91, "density_g_per_cm3": 10.23, "volume_Å3_per_atom": 14.61, "magnetic_order": "antiferromagnetic", "kind_of_order_is_decided_in_this_method": true, "net_moment_μB_per_formula_unit": 0.0, "formation_energy_with_spin_orbit_eV_per_atom": -0.473, "band_gap_with_spin_orbit_eV": 0.0, "states_at_fermi_level_with_spin_orbit_per_eV_per_atom": 0.39, "dimensions_of_bonding": 3, "is_polar": false, "nearest_neighbours_Å": {"Mn–Mn": 2.73, "Mn–Pt": 2.73}, "neighbours": {"Mn1": "8 Mn at 2.73 Å and 4 Pt at 2.77 Å [cuboctahedron]", "Mn2": "8 Mn (4 at 2.73 and 4 at 2.77 Å) and 4 Pt at 2.73 Å [cuboctahedron]", "Pt": "12 Mn (8 at 2.73 and 4 at 2.77 Å) [cuboctahedron]"}, "shortest_distances_of_other_pairs_Å": {"Pt–Pt": 3.91}, "lowest_mixture_of_other_formulas": [{"formula": "MnPt", "space_group": "P4/mmm", "share_of_atoms": 0.5, "formation_energy_eV_per_atom": -0.76, "structure_is_from": "the Materials Project"}, {"formula": "Mn", "share_of_atoms": 0.5}], "energy_above_that_mixture_meV_per_atom": -100}, "measured": ["Measured on Mn3Pt (cubic L1_2, Pm-3m): band gap 0 eV (metallic, no gap).", "Measured on Mn3Pt (Pm-3m): volume 14.08 Å³/atom (diffraction)."], "structure": {"cell": {"a": 3.914, "c": 7.632}, "sites": [["Mn", "2a", 0, 0, 0], ["Mn", "4d", 0, 0.5, 0.25], ["Pt", "2b", 0, 0, 0.5]], "relaxed_in": "r²SCAN", "before_relaxation": {"source": "a calculated one from the Alexandria database", "space_group": "I4/mmm", "cell": {"a": 3.821, "c": 7.52}, "sites": [["Mn", "2a", 0, 0, 0], ["Mn", "4d", 0, 0.5, 0.25], ["Pt", "2b", 0, 0, 0.5]]}}, "notes_on_the_results": {"notes": ["Another structure of this formula, one from the Materials Project in space group P-4m2, lies 12 meV per atom above the crystal.", "The relaxed crystal is itself among the listed phases, one built by analogy with a form of Ni₃Pt.", "A non-collinear magnetic order, of which none was calculated, is likely to be lower.", "In its magnetic order, a distortion strains the crystal by up to 2.6% and shifts atoms by up to 0.05 Å, which is averaged out in the structure that is given."]}, "run_times": {"relaxation_and_ground_state": ["The learned potential PET-OMat, first guess at the structure, which DFT may not use (4 atoms): 15 s on 4 vCPUs (AMD EPYC).", "r²SCAN single point, 14 runs (spin-polarised): from 7 s (4 atoms, 200 k-points) to 24 s (8 atoms, 500 k-points, light settings) on 4 vCPUs (AMD EPYC), summing to 2.8 min.", "r²SCAN single point, 9 runs (8 atoms, spin-polarised): from 7 s (500 k-points, light settings) to 23 s (810 k-points) on 16 vCPUs (AMD EPYC), summing to 2.0 min.", "r²SCAN relaxation, 3 runs (4 atoms, spin-polarised): from 15 s (600 k-points, 8 steps) to 32 s (800 k-points, 11 steps) on 4 vCPUs (AMD EPYC), summing to 64 s.", "r²SCAN relaxation, 8 runs (spin-polarised): from 17 s (4 atoms, 15×15×15 k-mesh, 5 steps) to 47 s (8 atoms, 726 k-points, 5 steps) on 16 vCPUs (AMD EPYC), summing to 3.8 min.", "r²SCAN single point (4 atoms, 9×9×9 k-mesh, spin-polarised, light settings): 13 s on 4 vCPUs (AMD EPYC).", "r²SCAN single point with band energies (8 atoms, 810 k-points, bands at 552 k-points, spin-polarised): 45 s on 16 vCPUs (AMD EPYC).", "r²SCAN single point with density of states (8 atoms, 192 k-points, 1,536-point k-mesh for the density of states, spin-polarised): 16 s on 16 vCPUs (AMD EPYC).", "r²SCAN+SOC single point with density of states (8 atoms, 192 k-points, 1,536-point k-mesh for the density of states): 2.6 min on 16 vCPUs (AMD EPYC).", "Together these used 2.8 vCPU-hours."]}}